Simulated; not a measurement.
{"formula": "YB6", "space_group": "Pm-3m", "property": "relaxed structure and ground state", "method": {"name": "vdW-DF-cx", "program": "VASP 6.6.1", "in_general": "The crystal is relaxed with density functional theory in VASP, a plane-wave PAW code, using vdW-DF-cx, a nonlocal van der Waals functional, with spin. DFT starts from a learned potential's guess (PET-MAD or PET-OMat) where that lies near the starting structure, and from the starting structure too where the guess goes far. A few collinear magnetic orders are tried wherever a moment survives, and the relaxation keeps the starting symmetry unless such an order lowers it. All this is at 0 K, for perfectly ordered crystals, without zero-point energy, spin–orbit coupling or a Hubbard U. VASP gives the energies, forces and stresses, and our own optimiser moves the atoms and the cell, with the stress corrected for the finite cutoff."}, "structure": {"cell": {"a": 4.092}, "sites": [["Y", "1a", 0, 0, 0], ["B", "6f", 0.1984, 0.5, 0.5]], "relaxed_in": "vdW-DF-cx", "starting_structure": "a calculated one from the Materials Project", "before_relaxation": {"space_group": "Pm-3m", "cell": {"a": 4.09}, "sites": [["Y", "1a", 0, 0, 0], ["B", "6f", 0.1989, 0.5, 0.5]]}}, "values": {"volume_Å3_per_atom": 9.79, "density_g_per_cm3": 3.73, "formation_energy_eV_per_atom": -0.407, "band_gap_eV": 0.0, "magnetic_order": "none"}, "notes_on_the_results": {"notes": ["Relaxed YB₆: space group Pm-3m, 7 atoms in the primitive cell, 9.79 Å³ per atom, 3.73 g/cm³", "Neighbours: Y has 24 B at 3.01 Å. B has 5 B (1 at 1.62 and 4 at 1.75 Å) and 4 Y at 3.01 Å.", "Formation energy: −0.407 eV per atom, from hcp Y (space group P6_3/mmc) and α-rhombohedral B (space group R-3m).", "Magnetism: no moments survive from a start with parallel spins.", "Band gap (vdW-DF-cx): none, so it is a metal. The density of states at the Fermi level, averaged over about 0.1 eV, is 0.12 per eV per atom."]}, "run_times": {"this_calculation": ["VASP, vdW-DF-cx single point, 2 runs (7 atoms): 22 s (686 k-points) and 27 s (5×5×5 k-mesh, spin-polarised, light settings) on 16 vCPUs (AMD EPYC).", "The learned potential PET-OMat, finite-difference Hessian to precondition DFT's relaxation (7 atoms): 5 s on 4 vCPUs (AMD EPYC).", "VASP, vdW-DF-cx relaxation (7 atoms, 250 k-points, 3 steps): 57 s on 16 vCPUs (AMD EPYC).", "VASP, vdW-DF-cx single point with band energies (7 atoms, 686 k-points, bands at 78 k-points): 28 s on 16 vCPUs (Intel Xeon).", "Together these used 36 vCPU-minutes."]}}